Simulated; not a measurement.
{"step": "HCHO* → CH2* + O*", "covered_by": "PhMe*, 2 in the cell, or 1.1 a nm²", "abbreviations": {"PhMe": "toluene, C7H8"}, "face": "Mo(110)", "about": "Part of a network of reactions for the thermal atomic layer deposition of Mo on itself. The slab was cut from the crystal at rev-vdW-DF2's lattice (a = 3.149 Å), and is 6.7 Å thick, with its lowest 50% of atoms held. In rev-vdW-DF2's tests of this slab with Cl, CO and an adatom, a finer k-mesh than the energies' moved an energy of adsorption by up to 0.03 eV (1.5%), a wider cell (where the site was the same) by 0.02 eV (0.8%), and more held layers by 0.02 eV (0.9%), where the percentages are of those energies' mean size. ", "method": "Plane-wave PAW DFT in our DFT code. rev-vdW-DF2 made the structures and vibrations, from starts that learned potentials proposed, and r²SCAN+rVV10, optB88-vdW and RPBE are single points on those structures. optB88-vdW is close kin to rev-vdW-DF2, so their agreement shows little. RPBE has no dispersion, so it binds large fragments too weakly, to the slab and to each other. A star marks what is adsorbed. Energies are electronic, with no zero-point energy unless they say so. PET-MAD ran with D3 dispersion. The slab is Mo100, with its lowest 50 atoms held, in a cell of 1.75 nm² by 25 Å, with a dipole correction. Its k-mesh is 2×2 shifted for structures and 3×3 for energies, which are extrapolated from a Gaussian smearing of 0.2 eV. Each energy had a search for lower electronic states. rev-vdW-DF2's also tested for a magnet, and the other methods have spin only where it found one. In a bond or a structure the slab's atoms are marked (s) and the layer's (l), and z is from the slab's highest atom under the layer alone. Atoms count as bonded within 1.22 times the sum of their covalent radii plus 0.1 Å, and hollows of different stacking aren't told apart. Wavenumbers are with the slab held still, so by the reduced mass the stretch of a bond to one of its atoms is too low, by up to about half where that atom is much the lighter. The layer is held still too, so the stretch of a heavy atom's bond to one of its light atoms can be several times too low. The layer's copies are spectators, and whatever the equation names is added to them. Every structure has that same count, which stay whole on the slab but are arranged anew, and its energy is taken against the layer alone, as its own search arranged it, which needn't be the lowest way. What is added can squeeze the spectators into the rest of a small cell, which can cost more than on a wide face at this coverage. Only a metal atom that is added, bare or in a complex, may bond to spectators, and not if one of its ligands is their like. Any other bond to one counts as another species, and so as another step. Whether such a layer would form, or last at a process's temperature, isn't tested here. Each reactant and product is at its lowest found, in a cell of its own with the whole layer.", "the_layer_alone_in_rev-vdW-DF2": {"copies_by_their_bonds": {"C to 1 Mo (×3); C to 2 Mo (×2); C to 3 Mo": 2}}, "search": "The learned potential PET-MAD began 18 scans and 40 guesses with the bonds half made, tried tops in 64 further arrangements of the spectators, and refined the lowest. DFT tried 3 of its lowest paths, and a lower one may exist. Moves between sites, of the spectators too, are taken to be faster than the step.", "known_errors": ["Against 15 barriers of small molecules on Ru, Rh, Ir and NiAl, derived from measurements (three are those of functionals that match molecular beams, one of them RPBE), the mean absolute error was 0.41 eV (46% of the mean size) in rev-vdW-DF2, 0.50 (55%) in r²SCAN+rVV10, 0.35 (39%) in optB88-vdW and 0.16 (18%) in RPBE. On average rev-vdW-DF2 put the 7 from the gas 0.56 eV (77%) too low, the 5 splittings on the surface 0.29 eV (31%) too low and the 3 recombinations 0.28 eV (22%) too high. In rev-vdW-DF2, 29 differences between them of over 0.2 eV (0.87 on average) were 58% off, and 86% had the right sign. So rev-vdW-DF2 missed our pass mark (0.2 eV and 25%, with differences under 50% off and 85% right in sign). RPBE met it. Trends between faces are barely tested. No measured case had a halogen, a precursor or a large ligand, or was on Mo or a silicide.", "That check is of clean faces. Among spectators only two values were checked, water's binding among O on Ru and CO's barrier to burning among O on Rh (with 0.44 of a layer, against the measured 0.5), and the mean absolute error was 0.18 eV (20% of the mean size) in rev-vdW-DF2, 0.33 (37%) in r²SCAN+rVV10, 0.18 (21%) in optB88-vdW and 0.27 (30%) in RPBE. These are too few for a pass.", "A lower arrangement may exist. A fragment that is no step's reactant has seldom had such a start.", "Of 161 random states and tops on covered faces, a search twice as long from another seed found one lower by over 0.1 eV for 29 (18%), by 1.12 eV at most, and only a higher one for 25. It found one for 1 of the 2 that had none.", "In 14 random cases with no spin in the narrower cells, VASP's r²SCAN+rVV10 gave the saddles' heights over their two ends within 0.008 eV of this program's on average (1.0% of their mean size), and 0.04 eV at worst."], "outcome": "The top is a saddle that was converged on DFT's forces, with a negative curvature along its mode. DFT relaxations from its two sides gave the structures before and after it. Those could stop at 0.05 eV/Å, so either may be a shelf and no true minimum.", "top_above_the_reactants_eV": {"covered": {"rev-vdW-DF2": 0.4, "r²SCAN+rVV10": 0.45, "optB88-vdW": 0.38, "RPBE": 0.41, "range": "0.07 eV, 17% of their mean size (0.07 eV without RPBE)"}, "clean": {"rev-vdW-DF2": 0.41, "r²SCAN+rVV10": 0.47, "optB88-vdW": 0.39, "RPBE": 0.42}}, "top_above_the_free_molecule_eV": {"covered": {"rev-vdW-DF2": -2.0, "r²SCAN+rVV10": -2.24, "optB88-vdW": -1.97, "RPBE": -1.15, "range": "1.09 eV, 59% of their mean size (0.27 eV without RPBE)", "signs": "agree"}, "clean": {"rev-vdW-DF2": -1.98, "r²SCAN+rVV10": -2.21, "optB88-vdW": -1.94, "RPBE": -1.14}}, "top_above_the_products_eV": {"covered": {"rev-vdW-DF2": 1.93, "r²SCAN+rVV10": 2.11, "optB88-vdW": 1.93, "RPBE": 1.86, "range": "0.25 eV, 13% of their mean size (0.18 eV without RPBE)"}, "clean": {"rev-vdW-DF2": 1.94, "r²SCAN+rVV10": 2.12, "optB88-vdW": 1.93, "RPBE": 1.92}}, "reaction_energy_eV": {"covered": {"rev-vdW-DF2": -1.53, "r²SCAN+rVV10": -1.66, "optB88-vdW": -1.55, "RPBE": -1.45, "range": "0.21 eV, 14% of their mean size (0.13 eV without RPBE)", "signs": "agree"}, "clean": {"rev-vdW-DF2": -1.52, "r²SCAN+rVV10": -1.65, "optB88-vdW": -1.54, "RPBE": -1.5}}, "rise_of_the_top_from_the_clean_face_eV": {"rev-vdW-DF2": -0.02, "r²SCAN+rVV10": -0.02, "optB88-vdW": -0.02, "RPBE": 0.0, "range": "0.02 eV, of values near zero (0.00 eV without RPBE)", "signs": "too near zero to tell"}, "rates": {"about": "By transition-state theory, at kT/h over the highest in free energy of the top and the two sides, with no tunnelling, diffusion or count of equivalent paths. Where two fragments meet, a constant is per site, and is to be multiplied by both coverages. The adsorbate's atoms vibrate harmonically on a rigid slab, with imaginary modes and those under 50 cm⁻¹ raised to that, which understates the entropy of what is loosely bound. They leave out the layer's own vibrations and the entropy of its arrangements.", "°C": [200, 300, 400], "forward": {"rev-vdW-DF2_zero_point_change_to_the_top_eV": -0.06, "rev-vdW-DF2_prefactor_over_the_top_at_300_°C_per_s": "8.7e+12", "log10_rate_constant_per_s": {"rev-vdW-DF2": [9.3, 10.0, 10.5], "r²SCAN+rVV10": [8.7, 9.5, 10.1], "optB88-vdW": [9.5, 10.2, 10.6], "RPBE": [9.2, 9.9, 10.4], "range": [0.8, 0.7, 0.5], "range_without_RPBE": [0.8, 0.7, 0.5]}}, "backward": {"rev-vdW-DF2_zero_point_change_to_the_top_eV": 0.03, "rev-vdW-DF2_prefactor_over_the_top_at_300_°C_per_s": "5.1e+12", "log10_rate_constant_per_s": {"rev-vdW-DF2": [-8.2, -4.5, -2.0], "r²SCAN+rVV10": [-10.1, -6.1, -3.3], "optB88-vdW": [-8.1, -4.5, -1.9], "RPBE": [-7.4, -3.9, -1.4], "range": [2.7, 2.2, 1.9], "range_without_RPBE": [2.0, 1.6, 1.4]}}, "from_the_gas": {"about": "Of an ideal gas that is trapped at every collision, and then either leaves or takes this step, on 15 sites a nm². It assumes a free way to where the path begins, which may be a ready hole in the layer, so the real chance may be orders of magnitude lower.", "collisions_per_site_and_s_at_10_Pa": [15000.0, 13000.0, 12000.0], "log10_chance_per_collision_if_the_way_in_is_free": {"rev-vdW-DF2": [0.0, 0.0, 0.0], "r²SCAN+rVV10": [0.0, 0.0, 0.0], "optB88-vdW": [0.0, 0.0, 0.0], "RPBE": [0.0, 0.0, 0.0], "range": [0.0, 0.0, 0.0], "range_without_RPBE": [0.0, 0.0, 0.0]}}}, "in_rev-vdW-DF2": {"apart": {"HCHO*": "C to 3 Mo; H to 1 Mo; O to 2 Mo", "CH2*": "C to 3 Mo; H to 1 Mo", "O*": "O to 3 Mo"}, "along_the_path": {"before": {"eV_against_the_top_on_the_structures_mesh": -0.44, "parting_C1–O4_Å": 1.44, "bonded": "C to 3 Mo; H to 1 Mo; O to 2 Mo"}, "top": {"eV_against_the_top_on_the_structures_mesh": 0.0, "parting_C1–O4_Å": 1.9, "bonded": "C to 3 Mo; H to 1 Mo; O to 2 Mo"}, "after": {"eV_against_the_top_on_the_structures_mesh": -1.6, "parting_C1–O4_Å": 2.8, "bonded": "C to 3 Mo; H to 1 Mo; O to 3 Mo"}}, "at_the_top": {"bonds_to_the_slab_Å": {"C1–Mo(s)": [2.19, 2.26, 2.6], "H3–Mo(s)": [2.05], "O4–Mo(s)": [2.0, 2.09]}, "own_bonds_Å": {"C1–H2": 1.1, "C1–H3": 1.15}, "bader_charge_e": -1.3, "bader_charges_e": {"C1": -0.43, "H2": 0.08, "H3": -0.0, "O4": -0.95}, "work_function_eV": {"the_layer_alone": 3.99, "with_it": 3.88}, "wavenumbers_cm-1": "487i 162 270 305 450 491 547 734 892 1405 2479 3013", "to_the_nearest_spectators_Å": ["O4–H(l) 2.33", "H3–H(l) 3.29"], "structure_Å": "C1 0.00 0.00 1.55; H2 -0.51 -0.15 2.51; H3 1.02 0.42 1.86; O4 0.75 -1.75 1.42; Mo(s) -1.38 0.60 -0.04; Mo(s) -0.55 -1.94 -0.09; Mo(s) 1.33 0.70 -0.15; Mo(s) 2.19 -1.98 -0.07; H(l) 0.19 -3.74 2.50; H(l) 4.30 0.48 2.11"}}, "notes": ["Some of the clean face's values are from a cell of another width."], "doubts": ["The barrier to getting through the layer from the gas has no estimate here, and may be what limits this step."], "run_times": ["a search for a fragment's layers with the learned potential PET-MAD (175 atoms): 1,630 s on 16 vCPUs (AMD EPYC).", "anneals by molecular dynamics, and relaxations with a learned potential, and not DFT (130 atoms): 56 s on one shared H100.", "relaxations with a learned potential, and not DFT (130 atoms): 2 s on one shared H100.", "rev-vdW-DF2 relaxation of a slab in our DFT code, 4 runs (130 atoms): 280 to 447 s each on 16 vCPUs (AMD EPYC).", "rev-vdW-DF2 single point on a slab in our DFT code, with a search for lower electronic states, 3 runs (130 to 134 atoms): 67 to 754 s each on 16 vCPUs (AMD EPYC).", "a search for a fragment's poses with the learned potential PET-MAD (104 atoms): 108 s on 16 vCPUs (AMD EPYC).", "a search for a step's saddles with the learned potential PET-MAD, 2 runs (104 to 134 atoms): 1,254 to 2,443 s each on 16 vCPUs (Intel Xeon).", "a search for a fragment's poses among spectators with the learned potential PET-MAD (134 atoms): 409 s on 16 vCPUs (AMD EPYC).", "rev-vdW-DF2 search for a saddle and its ends in our DFT code, with the learned potential PET-MAD choosing the steps (134 atoms): 2,349 s on 16 vCPUs (Intel Xeon).", "r²SCAN+rVV10 single point on a slab in our DFT code, with a search for lower electronic states, 2 runs (130 to 134 atoms): 367 to 625 s each on 16 vCPUs (AMD EPYC, Intel Xeon).", "optB88-vdW single point on a slab in our DFT code, with a search for lower electronic states, 2 runs (130 to 134 atoms): 108 to 179 s each on 16 vCPUs (AMD EPYC, Intel Xeon).", "RPBE single point on a slab in our DFT code, with a search for lower electronic states, 2 runs (130 to 134 atoms): 120 to 132 s each on 16 vCPUs (AMD EPYC, Intel Xeon).", "rev-vdW-DF2 force constants of an adsorbate by finite differences in our DFT code (134 atoms): 1,666 s on 16 vCPUs (Intel Xeon)."]}